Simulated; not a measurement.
{"formula": "Ta2Al4C5", "space_group": "R-3m", "property": "electric field gradients and quadrupole couplings", "method": {"name": "r²SCAN", "program": "dft", "known_error": "In our tests on 74 crystals, 83 quadrupole couplings of various elements lay typically 10% from the measured ones, and within 25% four times in five, though small ones can be far off."}, "notes": ["The gradients are for atoms at rest. Vzz is the tensor's principal value of largest size. A coupling is the size of eQVzz/h, for the isotope's tabulated quadrupole moment Q (Stone, IAEA, INDC(NDS)-0833, 2021). A site's number counts its element's sites in the structure's order.", "Spin–orbit coupling is left out, which can move the gradients at and beside Ta. In our tests it moved some heavy elements' by next to nothing, and Bi's in Bi₂Se₃ by over half."], "caution": "Some of these results are doubtful; see the notes after them.", "values": {"sites": {"Ta": {"Vzz_1e21_V_per_m2": -2.1, "asymmetry": 0.0, "isotope": "181Ta", "quadrupole_coupling_size_MHz": 161, "highest_NQR_line_MHz": 34.5}, "Al1": {"Vzz_1e21_V_per_m2": -3.5, "asymmetry": 0.0, "Vzz_axis": "along c (towards a neighbouring C)", "isotope": "27Al", "quadrupole_coupling_size_MHz": 12.4, "highest_NQR_line_MHz": 3.72}, "Al2": {"Vzz_1e21_V_per_m2": 5.59, "asymmetry": 0.0, "Vzz_axis": "along c", "isotope": "27Al", "quadrupole_coupling_size_MHz": 19.8, "highest_NQR_line_MHz": 5.94}, "C1": {"Vzz_1e21_V_per_m2": -0.07, "asymmetry": 0.0}, "C2": {"Vzz_1e21_V_per_m2": 1.69, "asymmetry": 0.0}, "C3": {"Vzz_1e21_V_per_m2": -0.68, "asymmetry": 0.0}}}, "structure": {"cell": {"a": 3.262, "c": 40.14}, "sites": [["Ta", "6c", 0, 0, 0.3631], ["Al", "6c", 0, 0, 0.0873], ["Al", "6c", 0, 0, 0.1897], ["C", "3a", 0, 0, 0], ["C", "6c", 0, 0, 0.1351], ["C", "6c", 0, 0, 0.269]], "relaxed_in": "r²SCAN", "starting_structure": "a calculated one from the Alexandria database"}, "ground_state": {"method": "r²SCAN", "program": "dft", "energy_above_hull_meV_per_atom": 44, "magnetic_order": "none"}, "notes_on_the_results": {"notes": ["By Löwdin's projections, Al1's p orbital along the axis of Vzz holds 0.58 electrons, and the two across it 0.49 each on average; Al2's p orbital along the axis of Vzz holds 0.44 electrons, and the two across it 0.53 each on average. These counts move charge from anions to cations, so they compare only between sites with like neighbours, and to about 0.03 electron. In our tests an imbalance of under 0.2 electron followed the gradient poorly.", "At Ta, C1, C2 and C3, a coarser mesh of k-points may change the gradient by up to a quarter, or by 0.04 × 10²¹ V/m² where it is small."]}, "run_times": {"this_property": ["r²SCAN single point with electric field gradients (11 atoms, 1,600 k-points): 5 s on 16 vCPUs (AMD EPYC).", "r²SCAN single point with electric field gradients (11 atoms, 675 k-points): 10 s on 4 vCPUs (AMD EPYC).", "r²SCAN single point (11 atoms, 675 k-points): 10 s on 4 vCPUs (AMD EPYC).", "Together these used 2.7 vCPU-minutes."]}}